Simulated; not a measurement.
{"formula": "CrNi3Sb4", "space_group": "P-3m1", "property": "band gap", "method": {"name": "HSE06, without phonons or spin–orbit coupling", "program": "dft", "known_error": "In our tests HSE06 closed several narrow gaps, of up to 0.3 eV, and an optical one of 0.75 eV. A zero can also be false where the real crystal has a lower symmetry."}, "notes": ["The run keeps the crystal's symmetry, so it could miss a gap that needs orbitals or charges to order.", "The remaining notes are on the crystal's structure and ground state.", "r²SCAN puts the magnetic metals Cr, Fe and Co too low in energy beside many of their compounds, so one that has been made can seem unstable, most of all where that element is among its competing phases.", "r²SCAN can give a metal moments that are too large, or that the real one lacks, and can choose the wrong order."], "caution": "The crystal's structure or ground state is in some doubt; see the notes after the results.", "structure": {"cell": {"a": 3.979, "c": 10.576}, "sites": [["Cr", "1a", 0, 0, 0], ["Ni", "1b", 0, 0, 0.5], ["Ni", "2c", 0, 0, 0.2572], ["Sb", "2d", "1/3", "2/3", 0.1457], ["Sb", "2d", "1/3", "2/3", 0.6199]], "relaxed_in": "r²SCAN", "starting_structure": "a calculated one from the Materials Project"}, "values": {"band_gap_eV": 0.0}, "ground_state": {"method": "r²SCAN", "program": "dft", "energy_above_hull_meV_per_atom": 21, "band_gap_eV": 0.0, "band_gap_with_spin_orbit_eV": 0.0, "magnetic_order": "ferromagnetic", "kind_of_order_is_decided_in_this_method": false}, "notes_on_the_results": {"notes": ["Neither spin has a gap at the Fermi level in HSE06.", "The remaining notes are on the crystal's structure and ground state.", "The magnetic order is undecided, since the lowest states are too close to rank with confidence."]}, "run_times": {"this_property": ["HSE06 single point with band energies (8 atoms, 144 k-points, bands at 3 k-points, spin-polarised): 76 s on 16 vCPUs (AMD EPYC).", "HSE06 single point (8 atoms, 144 k-points, spin-polarised): 33 s on 16 vCPUs (AMD EPYC).", "Together these used 29 vCPU-minutes."]}}